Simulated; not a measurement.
{"series": "Core levels after adsorption of ZnEt2 on hydroxylated crystalline oxides", "what_changes": "the oxide", "about": "These values are gathered from the members' own records, and the series may have further members that aren't given here. A pair of members is compared in the methods that have both. The methods disagree on it if two put it in opposite orders, each by more than any stated margin, and it's otherwise too close to tell if one is within that margin. Signs are counted likewise. A percentage is null where the mean size is within the margin. Agreement between methods doesn't show that they're right.", "quantities": [{"quantity": "Zn 2p3/2 binding energy from the clean face's vacuum level, in eV", "methods_and_checks": ["Plane-wave PAW DFT in VASP 6.6.1, as the difference of total energies with and without a core hole, corrected on a surface for the hole's periodic images. Each functional takes the same structure, which r²SCAN+rVV10 in our DFT code relaxed, mostly from a learned potential's proposal. Each element's binding energies are tied to one measured line, so the functionals' agreement on their size shows little, and it's their changes between members that test them. The runs have a frozen core, and on our test molecules r²SCAN's 2p shifts of Al, Si, P and S were on average 6 to 7% larger than all-electron PySCF's, by up to 0.6 eV, and some metals' were off by as large a share or more. A small shift whose initial- and final-state parts nearly cancel can be off by a larger one. A member with unlike atoms of an element gives the sort that its note names. Unless the quantity names an element, that atom can be of another element from one member to the next, as the one that binds comes first. Outside metals each face has its own zero, its vacuum level, so a change of binding energy between faces includes that of their potentials, and spectra wouldn't show it as it stands. Members can differ in their site and coverage, and their own records have the known errors."], "members": [{"member": "hydroxylated MgO(111), with 13.1 bridging OH per nm²", "note": "2p3/2 of Zn in ZnEt2, bonded to 2 C, and to O of the surface; its sort is unchecked against measurements", "r²SCAN": 1024.72, "HSE06": 1024.71, "PBEsol": 1024.65}, {"member": "hydroxylated α-Al₂O₃(0001), with 15.3 bridging OH per nm²", "note": "2p3/2 of Zn in ZnEt2, bonded to 2 C, and to O of the surface; its sort is unchecked against measurements", "r²SCAN": 1026.01, "HSE06": 1026.02, "PBEsol": 1025.94}, {"member": "hydroxylated wurtzite ZnO(0001), with 5.6 bridging OH per nm²", "note": "2p3/2 of Zn in ZnEt2, bonded to 2 C, and to O and 2 Zn of the surface; its own record has a doubt; its sort is unchecked against measurements", "r²SCAN": 1025.19, "HSE06": 1025.23, "PBEsol": 1025.1}, {"member": "hydroxylated monoclinic ZrO₂(-111), with 4.5 bridging OH per nm²", "note": "2p3/2 of Zn in ZnEt2, bonded to 2 C, and to 2 O of the surface; its sort is unchecked against measurements", "r²SCAN": 1025.61, "HSE06": 1025.63, "PBEsol": 1025.57}, {"member": "hydroxylated monoclinic HfO₂(-111), with 2.3 terminal OH and 2.3 bridging OH per nm²", "note": "2p3/2 of Zn in ZnEt2, bonded to 2 C, and to 2 O of the surface; its sort is unchecked against measurements", "r²SCAN": 1026.17, "HSE06": 1026.19, "PBEsol": 1026.1}], "agreement": {"margin": 0.1, "all methods": {"on_each_member's_sign": {"agree": 5, "disagree": 0}, "on_each_pair's_order": {"agree": 10, "disagree": 0}}, "HSE06 against r²SCAN": {"on_each_member's_sign": {"agree": 5, "disagree": 0}, "on_each_pair's_order": {"agree": 10, "disagree": 0}, "mean_difference": 0.016, "mean_absolute_difference_as_percent_of_the_mean_size": 0.0, "mean_absolute_difference_in_changes_between_members_as_percent_of_their_mean_size": 3.0}, "PBEsol against r²SCAN": {"on_each_member's_sign": {"agree": 5, "disagree": 0}, "on_each_pair's_order": {"agree": 10, "disagree": 0}, "mean_difference": -0.068, "mean_absolute_difference_as_percent_of_the_mean_size": 0.0, "mean_absolute_difference_in_changes_between_members_as_percent_of_their_mean_size": 2.7}}}, {"quantity": "shift from free ZnEt2's Zn bonded to 2 C, in eV", "methods_and_checks": ["Plane-wave PAW DFT in VASP 6.6.1, as the difference of total energies with and without a core hole, corrected on a surface for the hole's periodic images. Each functional takes the same structure, which r²SCAN+rVV10 in our DFT code relaxed, mostly from a learned potential's proposal. Each element's binding energies are tied to one measured line, so the functionals' agreement on their size shows little, and it's their changes between members that test them. The runs have a frozen core, and on our test molecules r²SCAN's 2p shifts of Al, Si, P and S were on average 6 to 7% larger than all-electron PySCF's, by up to 0.6 eV, and some metals' were off by as large a share or more. A small shift whose initial- and final-state parts nearly cancel can be off by a larger one. A member with unlike atoms of an element gives the sort that its note names. Unless the quantity names an element, that atom can be of another element from one member to the next, as the one that binds comes first. Outside metals each face has its own zero, its vacuum level, so a change of binding energy between faces includes that of their potentials, and spectra wouldn't show it as it stands. Members can differ in their site and coverage, and their own records have the known errors."], "members": [{"member": "hydroxylated MgO(111), with 13.1 bridging OH per nm²", "note": "2p3/2 of Zn in ZnEt2, bonded to 2 C, and to O of the surface; counted from free ZnEt2's Zn bonded to 2 C; its sort is unchecked against measurements", "r²SCAN": -3.7, "HSE06": -3.7, "PBEsol": -3.72}, {"member": "hydroxylated α-Al₂O₃(0001), with 15.3 bridging OH per nm²", "note": "2p3/2 of Zn in ZnEt2, bonded to 2 C, and to O of the surface; counted from free ZnEt2's Zn bonded to 2 C; its sort is unchecked against measurements", "r²SCAN": -2.41, "HSE06": -2.39, "PBEsol": -2.42}, {"member": "hydroxylated wurtzite ZnO(0001), with 5.6 bridging OH per nm²", "note": "2p3/2 of Zn in ZnEt2, bonded to 2 C, and to O and 2 Zn of the surface; counted from free ZnEt2's Zn bonded to 2 C; its own record has a doubt; its sort is unchecked against measurements", "r²SCAN": -3.23, "HSE06": -3.18, "PBEsol": -3.26}, {"member": "hydroxylated monoclinic ZrO₂(-111), with 4.5 bridging OH per nm²", "note": "2p3/2 of Zn in ZnEt2, bonded to 2 C, and to 2 O of the surface; counted from free ZnEt2's Zn bonded to 2 C; its sort is unchecked against measurements", "r²SCAN": -2.81, "HSE06": -2.78, "PBEsol": -2.79}, {"member": "hydroxylated monoclinic HfO₂(-111), with 2.3 terminal OH and 2.3 bridging OH per nm²", "note": "2p3/2 of Zn in ZnEt2, bonded to 2 C, and to 2 O of the surface; counted from free ZnEt2's Zn bonded to 2 C; its sort is unchecked against measurements", "r²SCAN": -2.25, "HSE06": -2.22, "PBEsol": -2.26}], "agreement": {"margin": 0.1, "all methods": {"on_each_member's_sign": {"agree": 5, "disagree": 0}, "on_each_pair's_order": {"agree": 10, "disagree": 0}}, "HSE06 against r²SCAN": {"on_each_member's_sign": {"agree": 5, "disagree": 0}, "on_each_pair's_order": {"agree": 10, "disagree": 0}, "mean_difference": 0.026, "mean_absolute_difference_as_percent_of_the_mean_size": 0.9, "mean_absolute_difference_in_changes_between_members_as_percent_of_their_mean_size": 3.0}, "PBEsol against r²SCAN": {"on_each_member's_sign": {"agree": 5, "disagree": 0}, "on_each_pair's_order": {"agree": 10, "disagree": 0}, "mean_difference": -0.01, "mean_absolute_difference_as_percent_of_the_mean_size": 0.6, "mean_absolute_difference_in_changes_between_members_as_percent_of_their_mean_size": 3.0}}}, {"quantity": "C 1s binding energy from the clean face's vacuum level, in eV", "methods_and_checks": ["Plane-wave PAW DFT in VASP 6.6.1, as the difference of total energies with and without a core hole, corrected on a surface for the hole's periodic images. Each functional takes the same structure, which r²SCAN+rVV10 in our DFT code relaxed, mostly from a learned potential's proposal. Each element's binding energies are tied to one measured line, so the functionals' agreement on their size shows little, and it's their changes between members that test them. The runs have a frozen core, and on our test molecules r²SCAN's 2p shifts of Al, Si, P and S were on average 6 to 7% larger than all-electron PySCF's, by up to 0.6 eV, and some metals' were off by as large a share or more. A small shift whose initial- and final-state parts nearly cancel can be off by a larger one. A member with unlike atoms of an element gives the sort that its note names. Unless the quantity names an element, that atom can be of another element from one member to the next, as the one that binds comes first. Outside metals each face has its own zero, its vacuum level, so a change of binding energy between faces includes that of their potentials, and spectra wouldn't show it as it stands. Members can differ in their site and coverage, and their own records have the known errors."], "members": [{"member": "hydroxylated MgO(111), with 13.1 bridging OH per nm²", "note": "1s of C in ZnEt2, bonded to 2 H, C and Zn; its sort is unchecked against measurements", "r²SCAN": 286.75, "HSE06": 286.75, "PBEsol": 286.91}, {"member": "hydroxylated α-Al₂O₃(0001), with 15.3 bridging OH per nm²", "note": "1s of C in ZnEt2, bonded to 2 H, C and Zn; its sort is unchecked against measurements", "r²SCAN": 287.88, "HSE06": 287.87, "PBEsol": 288.03}, {"member": "hydroxylated wurtzite ZnO(0001), with 5.6 bridging OH per nm²", "note": "1s of C in ZnEt2, bonded to 2 H, C and Zn, and to Zn of the surface; its own record has a doubt; its sort is unchecked against measurements", "r²SCAN": 287.66, "HSE06": 287.7, "PBEsol": 287.76}, {"member": "hydroxylated monoclinic ZrO₂(-111), with 4.5 bridging OH per nm²", "note": "1s of C in ZnEt2, bonded to 2 H, C and Zn, and to Zr of the surface; its sort is unchecked against measurements", "r²SCAN": 288.23, "HSE06": 288.28, "PBEsol": 288.38}, {"member": "hydroxylated monoclinic HfO₂(-111), with 2.3 terminal OH and 2.3 bridging OH per nm²", "note": "1s of C in ZnEt2, bonded to 2 H, C and Zn, and to Hf of the surface; its sort is unchecked against measurements", "r²SCAN": 288.68, "HSE06": 288.73, "PBEsol": 288.81}], "agreement": {"margin": 0.1, "all methods": {"on_each_member's_sign": {"agree": 5, "disagree": 0}, "on_each_pair's_order": {"agree": 10, "disagree": 0}}, "HSE06 against r²SCAN": {"on_each_member's_sign": {"agree": 5, "disagree": 0}, "on_each_pair's_order": {"agree": 10, "disagree": 0}, "mean_difference": 0.026, "mean_absolute_difference_as_percent_of_the_mean_size": 0.0, "mean_absolute_difference_in_changes_between_members_as_percent_of_their_mean_size": 3.8}, "PBEsol against r²SCAN": {"on_each_member's_sign": {"agree": 5, "disagree": 0}, "on_each_pair's_order": {"agree": 10, "disagree": 0}, "mean_difference": 0.138, "mean_absolute_difference_as_percent_of_the_mean_size": 0.0, "mean_absolute_difference_in_changes_between_members_as_percent_of_their_mean_size": 3.2}}}, {"quantity": "shift from free ZnEt2's C bonded to 2 H, C and Zn, in eV", "methods_and_checks": ["Plane-wave PAW DFT in VASP 6.6.1, as the difference of total energies with and without a core hole, corrected on a surface for the hole's periodic images. Each functional takes the same structure, which r²SCAN+rVV10 in our DFT code relaxed, mostly from a learned potential's proposal. Each element's binding energies are tied to one measured line, so the functionals' agreement on their size shows little, and it's their changes between members that test them. The runs have a frozen core, and on our test molecules r²SCAN's 2p shifts of Al, Si, P and S were on average 6 to 7% larger than all-electron PySCF's, by up to 0.6 eV, and some metals' were off by as large a share or more. A small shift whose initial- and final-state parts nearly cancel can be off by a larger one. A member with unlike atoms of an element gives the sort that its note names. Unless the quantity names an element, that atom can be of another element from one member to the next, as the one that binds comes first. Outside metals each face has its own zero, its vacuum level, so a change of binding energy between faces includes that of their potentials, and spectra wouldn't show it as it stands. Members can differ in their site and coverage, and their own records have the known errors."], "members": [{"member": "hydroxylated MgO(111), with 13.1 bridging OH per nm²", "note": "1s of C in ZnEt2, bonded to 2 H, C and Zn; counted from free ZnEt2's C bonded to 2 H, C and Zn; its sort is unchecked against measurements", "r²SCAN": -2.7, "HSE06": -2.72, "PBEsol": -2.71}, {"member": "hydroxylated α-Al₂O₃(0001), with 15.3 bridging OH per nm²", "note": "1s of C in ZnEt2, bonded to 2 H, C and Zn; counted from free ZnEt2's C bonded to 2 H, C and Zn; its sort is unchecked against measurements", "r²SCAN": -1.58, "HSE06": -1.59, "PBEsol": -1.58}, {"member": "hydroxylated wurtzite ZnO(0001), with 5.6 bridging OH per nm²", "note": "1s of C in ZnEt2, bonded to 2 H, C and Zn, and to Zn of the surface; counted from free ZnEt2's C bonded to 2 H, C and Zn; its own record has a doubt; its sort is unchecked against measurements", "r²SCAN": -1.8, "HSE06": -1.76, "PBEsol": -1.85}, {"member": "hydroxylated monoclinic ZrO₂(-111), with 4.5 bridging OH per nm²", "note": "1s of C in ZnEt2, bonded to 2 H, C and Zn, and to Zr of the surface; counted from free ZnEt2's C bonded to 2 H, C and Zn; its sort is unchecked against measurements", "r²SCAN": -1.23, "HSE06": -1.18, "PBEsol": -1.23}, {"member": "hydroxylated monoclinic HfO₂(-111), with 2.3 terminal OH and 2.3 bridging OH per nm²", "note": "1s of C in ZnEt2, bonded to 2 H, C and Zn, and to Hf of the surface; counted from free ZnEt2's C bonded to 2 H, C and Zn; its sort is unchecked against measurements", "r²SCAN": -0.78, "HSE06": -0.74, "PBEsol": -0.8}], "agreement": {"margin": 0.1, "all methods": {"on_each_member's_sign": {"agree": 5, "disagree": 0}, "on_each_pair's_order": {"agree": 10, "disagree": 0}}, "HSE06 against r²SCAN": {"on_each_member's_sign": {"agree": 5, "disagree": 0}, "on_each_pair's_order": {"agree": 10, "disagree": 0}, "mean_difference": 0.02, "mean_absolute_difference_as_percent_of_the_mean_size": 2.0, "mean_absolute_difference_in_changes_between_members_as_percent_of_their_mean_size": 4.3}, "PBEsol against r²SCAN": {"on_each_member's_sign": {"agree": 5, "disagree": 0}, "on_each_pair's_order": {"agree": 10, "disagree": 0}, "mean_difference": -0.016, "mean_absolute_difference_as_percent_of_the_mean_size": 1.0, "mean_absolute_difference_in_changes_between_members_as_percent_of_their_mean_size": 2.7}}}, {"quantity": "shift from free ZnEt2's C bonded to 3 H and C, in eV", "methods_and_checks": ["Plane-wave PAW DFT in VASP 6.6.1, as the difference of total energies with and without a core hole, corrected on a surface for the hole's periodic images. Each functional takes the same structure, which r²SCAN+rVV10 in our DFT code relaxed, mostly from a learned potential's proposal. Each element's binding energies are tied to one measured line, so the functionals' agreement on their size shows little, and it's their changes between members that test them. The runs have a frozen core, and on our test molecules r²SCAN's 2p shifts of Al, Si, P and S were on average 6 to 7% larger than all-electron PySCF's, by up to 0.6 eV, and some metals' were off by as large a share or more. A small shift whose initial- and final-state parts nearly cancel can be off by a larger one. A member with unlike atoms of an element gives the sort that its note names. Unless the quantity names an element, that atom can be of another element from one member to the next, as the one that binds comes first. Outside metals each face has its own zero, its vacuum level, so a change of binding energy between faces includes that of their potentials, and spectra wouldn't show it as it stands. Members can differ in their site and coverage, and their own records have the known errors."], "members": [{"member": "hydroxylated MgO(111), with 13.1 bridging OH per nm²", "note": "1s of C in ZnEt2, bonded to 3 H and C; counted from free ZnEt2's C bonded to 3 H and C; its sort is unchecked against measurements", "r²SCAN": -2.46, "HSE06": -2.47, "PBEsol": -2.46}, {"member": "hydroxylated α-Al₂O₃(0001), with 15.3 bridging OH per nm²", "note": "1s of C in ZnEt2, bonded to 3 H and C; counted from free ZnEt2's C bonded to 3 H and C; its sort is unchecked against measurements", "r²SCAN": -1.47, "HSE06": -1.47, "PBEsol": -1.48}, {"member": "hydroxylated wurtzite ZnO(0001), with 5.6 bridging OH per nm²", "note": "1s of C in ZnEt2, bonded to 3 H and C; counted from free ZnEt2's C bonded to 3 H and C; its own record has a doubt; its sort is unchecked against measurements", "r²SCAN": -2.13, "HSE06": -2.13, "PBEsol": -2.17}, {"member": "hydroxylated monoclinic ZrO₂(-111), with 4.5 bridging OH per nm²", "note": "1s of C in ZnEt2, bonded to 3 H and C; counted from free ZnEt2's C bonded to 3 H and C; its sort is unchecked against measurements", "r²SCAN": -1.41, "HSE06": -1.41, "PBEsol": -1.43}, {"member": "hydroxylated monoclinic HfO₂(-111), with 2.3 terminal OH and 2.3 bridging OH per nm²", "note": "1s of C in ZnEt2, bonded to 3 H and C; the mean of 1 at -1.19 and 1 at -0.88 in r²SCAN; counted from free ZnEt2's C bonded to 3 H and C; its sort is unchecked against measurements", "r²SCAN": -1.04, "HSE06": -1.02, "PBEsol": -1.07}], "agreement": {"margin": 0.1, "all methods": {"on_each_member's_sign": {"agree": 5, "disagree": 0}, "on_each_pair's_order": {"agree": 9, "disagree": 0, "too_close_to_tell": 1}}, "HSE06 against r²SCAN": {"on_each_member's_sign": {"agree": 5, "disagree": 0}, "on_each_pair's_order": {"agree": 9, "disagree": 0, "too_close_to_tell": 1}, "mean_difference": 0.002, "mean_absolute_difference_as_percent_of_the_mean_size": 0.4, "mean_absolute_difference_in_changes_between_members_as_percent_of_their_mean_size": 1.7}, "PBEsol against r²SCAN": {"on_each_member's_sign": {"agree": 5, "disagree": 0}, "on_each_pair's_order": {"agree": 9, "disagree": 0, "too_close_to_tell": 1}, "mean_difference": -0.02, "mean_absolute_difference_as_percent_of_the_mean_size": 1.2, "mean_absolute_difference_in_changes_between_members_as_percent_of_their_mean_size": 2.8}}}, {"quantity": "shift from the substrate's own line, of a surface atom that the species has changed, in eV", "methods_and_checks": ["Plane-wave PAW DFT in VASP 6.6.1, as the difference of total energies with and without a core hole, corrected on a surface for the hole's periodic images. Each functional takes the same structure, which r²SCAN+rVV10 in our DFT code relaxed, mostly from a learned potential's proposal. Each element's binding energies are tied to one measured line, so the functionals' agreement on their size shows little, and it's their changes between members that test them. The runs have a frozen core, and on our test molecules r²SCAN's 2p shifts of Al, Si, P and S were on average 6 to 7% larger than all-electron PySCF's, by up to 0.6 eV, and some metals' were off by as large a share or more. A small shift whose initial- and final-state parts nearly cancel can be off by a larger one. A member with unlike atoms of an element gives the sort that its note names. Unless the quantity names an element, that atom can be of another element from one member to the next, as the one that binds comes first. Outside metals each face has its own zero, its vacuum level, so a change of binding energy between faces includes that of their potentials, and spectra wouldn't show it as it stands. Members can differ in their site and coverage, and their own records have the known errors."], "members": [{"member": "hydroxylated MgO(111), with 13.1 bridging OH per nm²", "note": "1s of surface O bonded to H and 3 Mg, and to Zn of the species; its sort is unchecked against measurements", "r²SCAN": 2.04, "HSE06": 2.08, "PBEsol": 1.87}, {"member": "hydroxylated α-Al₂O₃(0001), with 15.3 bridging OH per nm²", "note": "1s of surface O bonded to H and 2 Al, and to Zn of the species; its sort is unchecked against measurements", "r²SCAN": 1.53, "HSE06": 1.56, "PBEsol": 1.42}, {"member": "hydroxylated wurtzite ZnO(0001), with 5.6 bridging OH per nm²", "note": "2p3/2 of surface Zn bonded to 3 O, and to C and Zn of the species; its own record has a doubt; its sort is unchecked against measurements. Its polar slab has a field that, by a PBEsol test of one ending, lowers the top's lines against the substrate's own by roughly 0.2 eV, which can be most of a shift.", "r²SCAN": 0.68, "HSE06": 0.74, "PBEsol": 0.6}, {"member": "hydroxylated monoclinic ZrO₂(-111), with 4.5 bridging OH per nm²", "note": "3d5/2 of surface Zr bonded to 6 O and H, and to C of the species; its sort is unchecked against measurements", "r²SCAN": 0.17, "HSE06": 0.21, "PBEsol": 0.15}, {"member": "hydroxylated monoclinic HfO₂(-111), with 2.3 terminal OH and 2.3 bridging OH per nm²", "note": "4f7/2 of surface Hf bonded to 6 O and H, and to C of the species; its sort is unchecked against measurements", "r²SCAN": 0.07, "HSE06": 0.1, "PBEsol": 0.07}], "agreement": {"margin": 0.1, "all methods": {"on_each_member's_sign": {"agree": 4, "disagree": 0, "too_close_to_tell": 1}, "on_each_pair's_order": {"agree": 9, "disagree": 0, "too_close_to_tell": 1}}, "HSE06 against r²SCAN": {"on_each_member's_sign": {"agree": 4, "disagree": 0, "too_close_to_tell": 1}, "on_each_pair's_order": {"agree": 9, "disagree": 0, "too_close_to_tell": 1}, "mean_difference": 0.04, "mean_absolute_difference_as_percent_of_the_mean_size": 4.5, "mean_absolute_difference_in_changes_between_members_as_percent_of_their_mean_size": 1.3}, "PBEsol against r²SCAN": {"on_each_member's_sign": {"agree": 4, "disagree": 0, "too_close_to_tell": 1}, "on_each_pair's_order": {"agree": 9, "disagree": 0, "too_close_to_tell": 1}, "mean_difference": -0.076, "mean_absolute_difference_as_percent_of_the_mean_size": 8.5, "mean_absolute_difference_in_changes_between_members_as_percent_of_their_mean_size": 8.1}}}]}